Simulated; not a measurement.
{"formula": "UOBr3", "space_group": "C2/m", "property": "refractive index and optical absorption", "method": {"name": "r²SCAN+rVV10 by independent particles, moved to HSE06's gap, without excitons, local fields, phonons or spin–orbit coupling", "program": "dft", "known_error": "We have no test on magnets, and in our tests on 54 other crystals with direct gaps over 1.2 eV, it missed the refractive index measured below the gap by 3% on average."}, "notes": ["Spin–orbit coupling, which is left out, splits a partly filled f shell, and may change the gap and this spectrum markedly.", "The onsets share the error of HSE06's gap. We have no test on such magnets, and in our tests on four magnetic dioxides of actinides HSE06 missed the measured gap by 0.3 eV on average.", "Coordinates of k are in the reciprocal axes of the conventional cell.", "The remaining notes are on the crystal's structure and ground state.", "A partly filled 5f shell has several states in r²SCAN, and a calculation can end in one that is up to 0.1 eV per atom above the lowest, with another gap and another ranking of the magnetic orders.", "The ground state's moments on uranium are the spins alone, without the orbital moments that spin–orbit coupling brings. The real moments on uranium, and their order, may be quite different, or they may vanish.", "r²SCAN puts the filled 5f levels of uranium too high and the empty ones too low, so the real gap may be much wider than r²SCAN's, as it was by 1.5 to 2 eV in our tests of three dioxides.", "With spin–orbit coupling a gap in r²SCAN+rVV10 is usually too narrow, so it needn't be nearer the real one than the gap without.", "r²SCAN+rVV10 can choose the wrong magnetic order, or give one to a crystal that really has none."], "caution": "The crystal's structure or ground state is in some doubt; see the notes after the results.", "values": {"refractive_index_at_long_wavelengths": 2.1, "electronic_permittivity": 4.4, "refractive_index_at_589_nm": 2.21, "refractive_index_at_589_nm_by_polarisation": {"nearly perpendicular to the ab plane": 2.06, "along b": 2.18, "at 10° from a": 2.37}, "birefringence_at_long_wavelengths": 0.268, "birefringence_at_589_nm": 0.313, "abbe_number": null, "onset_of_direct_absorption_at_1_per_μm_eV": 2.87, "onset_above_band_gap_eV": 0.37, "onset_of_direct_absorption_at_10_per_μm_eV": 3.6, "direct_absorption_at_589_nm_per_μm": 0, "efficiency_of_an_ideal_solar_cell_0.5_μm_thick_by_direct_absorption_percent": 5.0}, "structure": {"cell": {"a": 16.806, "b": 3.916, "c": 9.728, "beta": 118.66}, "sites": [["U", "4i", 0.2128, 0, 0.3123], ["O", "4i", 0.268, 0, 0.5873], ["Br", "4i", 0.0417, 0, 0.25], ["Br", "4i", 0.38, 0, 0.3547], ["Br", "4i", 0.3338, 0, 0.9361]], "relaxed_in": "r²SCAN+rVV10", "starting_structure": "a calculated one, made by putting other elements into a structure from the Materials Project or the Crystallography Open Database and relaxing it with the learned potential PET-OMat"}, "ground_state": {"method": "r²SCAN+rVV10", "program": "dft", "energy_above_hull_meV_per_atom": 0, "magnetic_order": "antiferromagnetic"}, "notes_on_the_results": {"notes": ["Every transition is moved up by 1.64 eV, which makes the least direct gap 2.64 eV, as in HSE06. The band gap in HSE06 is 2.50 eV, and without phonons nothing is absorbed between the two.", "The transition across r²SCAN+rVV10's least direct gap, at a point near k = (0.26, 0.16, −0.54), is forbidden or nearly so: its Kane energy 2|p|²/m is under 0.01 eV. No transition at that point up to 3.0 eV higher has a mean Kane energy of 1 eV.", "Some polarisation reaches 1 per μm at 2.85 eV, and at 3.28 eV all of them do, a spread of 0.43 eV. The first polarisation lies along b and the last along b, 0° apart. In between, the strongest absorption falls back to 0.67 per μm, at 3.16 eV.", "Up to 10 eV, the mean ε₂, smoothed by 0.1 eV, has peaks of 0.50 at 2.9 eV, 5.2 at 4.4 eV, 3.2 at 6.1 eV and 2.8 at 7.6 eV.", "The mean index rises by 0.1085 from 656 to 486 nm, for an Abbe number of 11.1, which doesn't count, since the crystal absorbs at or near those wavelengths.", "Sunlight (AM1.5G) offers 6.2 mA/cm² above the band gap of 2.50 eV, of which a film 500 nm thick on a mirror, with no reflection at its front, absorbs 2.5 by direct transitions. With only the radiative loss of a perfect absorber with that gap, a film's efficiency would be 5.0%. That is as uncertain as the absorption near the edge.", "The shift exceeds the gap that it corrects, so the strength of the absorption near the edge is uncertain. Where that absorption is strong, the index is uncertain too, even at long wavelengths. In a magnet one shift for all transitions is crude, and those within an ion's own shell, which colour many such crystals, are missing. Local fields would lower the index and the absorption most for light polarised perpendicular to its chains. With uranium, spin–orbit coupling could lower the edge by anything from almost nothing to about 1.2 eV, and no value from this spectrum is corrected for that. If p, d or f levels of uranium form a band edge, spin–orbit coupling mixes them, which can brighten a weak or forbidden transition, though not one that parity forbids, and can shrink the spread between polarisations. r²SCAN+rVV10 misplaces the f levels of uranium, so the transitions from or to them are unreliable.", "The remaining notes are on the crystal's structure and ground state.", "The crystal's relaxation moved far from the starting structure."]}, "run_times": {"this_property": ["HSE06 single point with band energies, 2 runs (10 atoms, 36 k-points, bands at 6 k-points, spin-polarised): 2.4 to 6.6 min each on 16 vCPUs.", "PBEsol+U single point, 2 runs (10 atoms, 12 k-points, spin-polarised): 21 to 28 s each on 4 vCPUs (Intel Xeon).", "PBEsol+U search for the lowest filling of the orbitals (10 atoms, 12 k-points, spin-polarised, light settings): 47 s on 4 vCPUs (Intel Xeon).", "r²SCAN+rVV10 single point with independent-particle optics, 2 runs (10 atoms, 144 k-points, spin-polarised): 82 s (1 k-point for the optics, 40 empty bands) and 6.2 min (75 empty bands, k·p interpolation between the k-points) on 16 vCPUs (Intel Xeon).", "Together these used 4.5 vCPU-hours."]}}